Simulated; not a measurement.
{"formula": "MgNi6Ga6", "space_group": "Immm", "property": "magnetic ground state among collinear orders", "method": {"name": "r²SCAN", "program": "dft", "known_error": "On metals of V to Ni other than oxides and halides in our tests, it told rightly whether a magnet has a net moment or is an antiferromagnet in 82 of 96, made strong magnets' net moments 14% too large on average, and gave moments to 13 of 22 that have no magnetic order. Its competing phases and elements may have used any of our builds. Put on one zero, their energies agreed within 0.13 meV per atom in nine of ten, but about one magnetic run in fifty ended in another state."}, "notes": ["The moments are spins alone, and a site's is that within a sphere whose radius is about 0.4 of its atom's shortest bond.", "A label such as Ni1 counts that element's sites, in the structure's order.", "The polarisation is averaged over about 0.1 eV.", "Moments that are too large can reverse the polarisation's sign, as they do in iron.", "In our tests r²SCAN made most magnetic metals' net moments too large, a few by over half. A weak moment can be several times too large, and even a large one may not be real."], "caution": "Some of these results are doubtful; see the notes after them.", "values": {"magnetic_order": "ferromagnetic", "kind_of_order_is_decided_in_this_method": false, "net_moment_μB_per_formula_unit": 0.62, "magnetisation_T": 0.043, "site_moments_μB": {"Ni1": 0.12, "Ni2": 0.12}, "spin_polarisation_at_fermi_level_percent": 20, "list_of_orders": [{"order": "parallel spins", "energy_meV_per_magnetic_atom": 0}, {"order": "no moments", "energy_meV_per_magnetic_atom": 1.3}]}, "structure": {"cell": {"a": 4.944, "b": 8.029, "c": 8.542}, "sites": [["Mg", "2a", 0, 0, 0], ["Ni", "4h", 0, 0.2583, 0.5], ["Ni", "8k", 0.25, 0.25, 0.25], ["Ga", "4g", 0, 0.3339, 0], ["Ga", "4i", 0, 0, 0.3411], ["Ga", "4j", 0.5, 0, 0.1772]], "relaxed_in": "r²SCAN", "starting_structure": "a calculated one from the Alexandria database"}, "ground_state": {"method": "r²SCAN", "program": "dft", "energy_above_hull_meV_per_atom": 37}, "notes_on_the_results": {"notes": ["By their coarse meshes of k-points, the list's energies can be several meV off.", "The magnetic order is undecided, since the lowest states are too close to rank with confidence. One of them has no moments, and the values are for another. DFT often gives a metal weak moments that the real one lacks, so this one's may not be real.", "No state is clearly lower than this one, of those found from 18 collinear starts. The list's distances and energies, per Ni, are from rougher runs with fewer k-points, on the structure relaxed from parallel spins. With the two compared states relaxed and with the full k-points, the best other state lies 1.2 meV per Ni higher. One rougher run, whose opposed spins are slight within the atomic spheres, ended 0.9 meV per Ni above parallel spins, and isn't counted among the other states."]}}